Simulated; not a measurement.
{"formula": "Nb4C3N", "space_group": "P2/c", "property": "Bader charges", "method": {"name": "r²SCAN, with Bader's analysis of the density", "program": "our DFT code", "known_error": "In our tests on over 100 crystals, our DFT code's and VASP's mean charges of an element differed by 0.01 e in the median, and by about 0.3 e at most, in perchlorates, where our DFT code's match a calculation with all the electrons."}, "notes": ["Sites are numbered by element in the order of the structure's list, and are given only where an element's atoms differ by 0.05 e or more.", "A Bader charge is not an oxidation state: in a salt it's usually smaller, and in an alloy it also counts how the atoms share the space.", "Our own script averages the atoms' charges, and gives any maximum of the density on a bond between two like atoms of a non-metal or metalloid to those atoms.", "Electrons between the atoms, as in an electride, count as an atom's unless the density has a maximum there."], "structure": {"cell": {"a": 5.475, "b": 6.331, "c": 5.475, "beta": 109.53}, "sites": [["Nb", "4g", 0.234, 0.1312, 0.0001], ["Nb", "4g", 0.2431, 0.382, 0.4909], ["C", "2e", 0, 0.1246, 0.25], ["C", "2e", 0, 0.626, 0.25], ["C", "2f", 0.5, 0.3739, 0.25], ["N", "2f", 0.5, 0.8773, 0.25]], "relaxed_in": "r²SCAN", "starting_structure": "a calculated one from the Alexandria database"}, "values": {"mean_charges_e": {"Nb": 1.84, "C": -1.88, "N": -1.74}, "charges_of_unlike_sites_e": {"C1": -1.88, "C2": -1.91, "C3": -1.85}, "mean_basin_volumes_Å3": {"Nb": 10.9, "C": 11.4, "N": 11.7}}, "ground_state": {"method": "r²SCAN", "program": "our DFT code", "energy_above_hull_meV_per_atom": 28, "magnetic_order": "none"}, "run_times": {"this_property": ["Our DFT code, r²SCAN single point with Bader charges (16 atoms, 480 k-points): 29 s on 16 vCPUs (Intel Xeon)."]}}